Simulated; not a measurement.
{"formula": "Pt6Zn5Al", "space_group": "Immm", "property": "optical response and colour of a metal", "method": {"name": "r²SCAN", "program": "dft", "known_error": "In our tests on 21 metals, its reflectance near 633 nm missed the measured one by 4 percentage points in the median, but by 19 to 28 in copper, TiN and AuAl₂, and in an earlier test by 38 in VN."}, "notes": ["The spectrum is that of independent particles, without local fields or spin–orbit coupling. The free electrons' damping isn't calculated, but taken as 0.1 eV. The transitions between bands are smeared by 0.1 eV, and their lifetimes, which would smooth peaks and dips, are left out.", "A reflectance is a flat surface's at normal incidence, and the colour is that of its mirror reflection in daylight. They and ε are means over polarisations. The film is free-standing and has that mean ε, and the sunlight is AM1.5G. The sphere is far smaller than the wavelength, and a value for a range is a mean over photon energy.", "The lowest plasmon is taken as the first energy at which ε₁ rises through zero with an ε₂ under 2, or under 5 if that zero is sharp. The strongest peak of energy loss can lie far higher. Over 8 eV ε₁ often grazes zero, so the plasmon can be many eV wide, and another zero could have counted. Its energy hasn't been tested against measurement."], "values": {"unscreened_plasma_energy_of_free_electrons_eV": 7.1, "least_unscreened_plasma_energy_over_polarisations_eV": 5.95, "polarisation_of_plasmon_and_onset": "along b", "lowest_plasmon_eV": 16.46, "interband_onset_eV": null, "reflectance_percent": {"450 nm": 49, "550 nm": 55, "633 nm": 58, "650 nm": 59}, "permittivity_at_633_nm": {"ε1": -5.5, "ε2": 13}, "interband_ε2": {"0.5 eV": 27, "0.75 eV": 13, "1 eV": 13, "1.25 eV": 16, "1.5 eV": 14, "2 eV": 12, "3 eV": 10, "5 eV": 6.1}, "plasmonic_quality_−ε1/ε2_at_633_nm": 0.42, "colour_CIELAB": {"L*": 79, "a*": 1, "b*": 5, "C*": 5}, "sunlight_absorbed_by_an_opaque_piece_percent": 35, "daylight_through_a_10_nm_film_percent": 33, "width_of_hyperbolic_range_eV": 0.0, "absorption_of_a_small_sphere_in_water_um2_per_um3": {"400 to 700 nm": 20, "700 to 1350 nm": 5.8}, "mean_interband_ε2_from_800_to_2500_nm": 15}, "structure": {"cell": {"a": 4.034, "b": 6.974, "c": 12.083}, "sites": [["Pt", "4g", 0, 0.2616, 0], ["Pt", "8l", 0, 0.2445, 0.3346], ["Zn", "2b", 0, 0.5, 0.5], ["Zn", "4i", 0, 0, 0.163], ["Zn", "4j", 0.5, 0, 0.3276], ["Al", "2c", 0.5, 0.5, 0]], "relaxed_in": "r²SCAN", "starting_structure": "a calculated one from the Alexandria database"}, "ground_state": {"method": "r²SCAN", "program": "dft", "energy_above_hull_meV_per_atom": 0, "magnetic_order": "none"}, "notes_on_the_results": {"notes": ["The free electrons' plasma energy is 7.10 eV (6.3 along a, 8.8 along b and 5.9 along c). The plasmon is given for light polarised along b, where the crystal conducts best. That polarisation's ε₁ first rises through zero at 4.88 eV, but with an ε₂ of 4.6 that is too damped to count as a plasmon. With such a loss a zero counts only if its width is under a fifth of its energy, and this one's width is 2.12 eV. The lowest zero that is sharp, or has little loss, is the plasmon at 16.46 eV.", "Up to 8 eV, the mean ε₂ of the transitions between bands has a local peak of 16 at 1.3 eV. For light polarised along b, the ε₂ of the transitions between bands is already over 1 at 0.3 eV, the lowest energy that is looked at, so no onset is given. A clear window, in which it stays under 1 just above the plasmon, is looked for only where the plasmon lies under 5 eV.", "At 633 nm, by axis, ε is −1.1 + 14i along a, −15 + 10i along b and −0.75 + 14i along c. Depending on the polarisation, it reflects 50% along a, 76% along b and 49% along c, a contrast of 27 points.", "The absorption of a small sphere of it in water has no strong, clear peak between 0.5 and 5 eV, but rises to 58 μm² per μm³ by 5 eV. The sphere's plasmon needs ε₁ near −3.5 and a small ε₂.", "From 2.10 eV to 3.71 eV, ε₁ is negative for one polarisation and positive for another, and that is the widest of several such stretches. But to count as hyperbolic it has to be larger in size than ε₂ in both, and no such range is 0.05 eV wide. Within that stretch it comes nearest at 2.84 eV, where ε is 0.47 + 12i along a, −4.8 + 7.4i along b and 0.67 + 12i along c."]}, "run_times": {"this_property": ["r²SCAN single point with independent-particle optics (12 atoms, 432 k-points, 171 bands, k·p interpolation between the k-points): 4.3 min on 4 vCPUs (AMD EPYC)."]}}